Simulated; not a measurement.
{"formula": "Sr5CaTe6", "space_group": "C2/m", "property": "large polarons", "method": {"name": "r²SCAN+rVV10, by Fröhlich's model and Feynman's solution of it, from the band masses, the Born charges and the vibrations at Γ, with the response to a field in r²SCAN", "program": "dft", "known_error": "In our tests on six simple semiconductors and halides, the electrons' coupling lay within 20% of the value that follows from measurements in five (listed by Devreese, arXiv:cond-mat/0004497) and was half of it in CuCl (whose measured phonon we took from memory), and holes, edges of d or f bands and compounds of Pb, Bi or Po weren't tested."}, "notes": ["Spin–orbit coupling is left out. Where an edge is made of the levels of Te, other than s levels, it can change that carrier's mass severalfold, and the other values change with the mass.", "Masses are in electron masses, at the polar phonons' energy from each band edge, and α is the Fröhlich coupling. The model leaves out short-range forces, which can trap a carrier whatever its α.", "Here k is in the reciprocal vectors of the cell that is given.", "The remaining notes are on the crystal's structure and ground state.", "The gap in r²SCAN+rVV10 is typically 20 to 30% too narrow, by our tests.", "With spin–orbit coupling a gap in r²SCAN+rVV10 is usually too narrow, so it needn't be nearer the real one than the gap without."], "caution": "Some of these results are doubtful; see the notes after them.", "structure": {"cell": {"a": 8.102, "b": 14.033, "c": 8.101, "beta": 109.48}, "sites": [["Sr", "2a", 0, 0, 0], ["Sr", "4g", 0, 0.3318, 0], ["Sr", "4h", 0, 0.1662, 0.5], ["Ca", "2d", 0, 0.5, 0.5], ["Te", "4i", 0.2561, 0, 0.7462], ["Te", "8j", 0.2449, 0.3368, 0.7455]], "relaxed_in": "r²SCAN+rVV10", "starting_structure": "a calculated one from the Alexandria database"}, "values": {"electron_frohlich_coupling": null, "electron_polaron_binding_meV": null, "electron_polaron_mass_m_e": null, "hole_frohlich_coupling": 1.59, "hole_polaron_binding_meV": 35, "hole_polaron_mass_m_e": 0.82, "mean_longitudinal_polar_phonon_meV": 22}, "ground_state": {"method": "r²SCAN+rVV10", "program": "dft", "energy_above_hull_meV_per_atom": 6, "magnetic_order": "none"}, "notes_on_the_results": {"notes": ["ε∞ is 5.46 and ε₀ is 10.5, and 1/ε∞ − 1/ε₀, as a mean over directions, is 0.0877. The longitudinal polar modes that screen most lie between 19 and 23 meV.", "Electrons, at the zone-boundary point k = (0, 1, 0): the conductivity mass is 0.35, and α uses ⟨√m⟩² = 0.39. Summed over the polar modes, α is 1.38, and with a mean phonon of 22 meV the length √(ħ/2mω) is 21.1 Å. The polaron is bound by 30.5 meV, and its mass is 0.47. With the band's anisotropy, the coupling is taken to add to the polaron's mass as α = 1.58 would in a round band. By direction and band, the masses run from about 0.26 to 1.2 or more, so one mass stands for them only roughly. None of these numbers for the electrons counts as a value, since in r²SCAN+rVV10 another valley at the zone-boundary point k = (0.5, 0.5, −0.5), or a flat stretch of the band, lies within 0.05 eV of their edge, and the model leaves that out.", "Holes, at Γ: the conductivity mass is 0.61, and α uses ⟨√m⟩² = 0.52, over 3 bands. Summed over the polar modes, α is 1.59, and with a mean phonon of 22 meV the length √(ħ/2mω) is 18.4 Å. The polaron is bound by 35.2 meV, and its mass is 0.82. The bands' mixing, which is left out, would make the polaron heavier. By direction and band, the masses run from about 0.18 to 0.87 or more, so one mass stands for them only roughly."]}, "run_times": {"this_property": ["r²SCAN+rVV10 finite-difference Γ-point phonons with their ground state (12 atoms, 36 k-points): 2.2 min on 16 vCPUs (AMD EPYC).", "r²SCAN DFPT permittivity and Born charges with their ground state (12 atoms, 36 k-points, further k-points of its own for the field's response): 34 s on 16 vCPUs (AMD EPYC).", "r²SCAN+rVV10 single point with band energies, 4 runs (12 atoms, 3×3×3 k-mesh): from 6 s (bands at 25 k-points) to 20 s (bands at 105 k-points) on 16 vCPUs, summing to 49 s.", "Together these used 57 vCPU-minutes."]}}